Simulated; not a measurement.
{"formula": "Pd6AuTe", "space_group": "Fm-3m", "property": "electric field gradients and quadrupole couplings", "method": {"name": "r²SCAN", "program": "our DFT code", "known_error": "In our tests on 74 crystals, 83 quadrupole couplings of various elements lay typically 10% from the measured ones, and within 25% four times in five, though small ones can be far off."}, "notes": ["The gradients are for atoms at rest. Vzz is the tensor's principal value of largest size. A coupling is the size of eQVzz/h, for the isotope's tabulated quadrupole moment Q (Stone, IAEA, INDC(NDS)-0833, 2021).", "Spin–orbit coupling is left out, which can move the gradients at and beside Au and Te. In our tests it moved some heavy elements' by next to nothing, and Bi's in Bi₂Se₃ by over half.", "The gradient at Pd is what is left of large parts that cancel. In our repeats of gradients over 0.3 × 10²¹ V/m² that passed our other checks, our DFT code's and VASP's sizes differed by over a quarter at 3 of 36 sites of Pd and 12 of 55 of Pt."], "values": {"sites": {"Pd": {"Vzz_1e21_V_per_m2": 9.0, "asymmetry": 0.11, "Vzz_axis": "along ⟨110⟩ (towards a neighbouring Te)", "isotope": "105Pd", "quadrupole_coupling_size_MHz": 144, "highest_NQR_line_MHz": 43.0}, "Au": {"Vzz_1e21_V_per_m2": 0.0}, "Te": {"Vzz_1e21_V_per_m2": 0.0}}}, "structure": {"cell": {"a": 8.003}, "sites": [["Pd", "24d", 0, 0.25, 0.25], ["Au", "4a", 0, 0, 0], ["Te", "4b", 0.5, 0.5, 0.5]], "relaxed_in": "r²SCAN", "starting_structure": "a calculated one, made by putting other elements into a structure from the Materials Project or the Crystallography Open Database and relaxing it with the learned potential PET-OMat"}, "ground_state": {"method": "r²SCAN", "program": "our DFT code", "energy_above_hull_meV_per_atom": 34, "magnetic_order": "none"}, "notes_on_the_results": {"notes": ["Among the atoms of Pd, Vzz lies along 6 different directions.", "By Löwdin's projections, Pd's d orbitals hold 9.42 electrons, and dxy + dx²−y² − (dxz + dyz)/2 − dz² is +0.12, with z along the axis of Vzz. These counts move charge from anions to cations, so they compare only between sites with like neighbours, and to about 0.03 electron. A positive imbalance makes Vzz more positive, but uneven p orbitals, which aren't counted, often outweigh it."]}, "run_times": {"this_property": ["Our DFT code, r²SCAN single point with electric field gradients, 2 runs (8 atoms): 13 s (11×11×11 k-mesh) and 24 s (15×15×15 k-mesh) on 4 vCPUs (AMD EPYC).", "Our DFT code, r²SCAN single point (8 atoms, 9×9×9 k-mesh): 14 s on 4 vCPUs (AMD EPYC).", "Together these used 3.4 vCPU-minutes."]}}